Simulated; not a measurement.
{"formula": "Na2MnP2O7", "space_group": "P-1", "property": "magnetic ground state among collinear orders", "method": {"name": "r²SCAN+U (U = 1.7 eV on Mn)", "program": "dft", "known_error": "On oxides and halides with a U in our tests, it told rightly whether a magnet has a net moment or is an antiferromagnet in 158 of 184, missed measured ordered moments by 0.3 μB on average, and gave an order to 10 of 11 that really have none. Its competing phases and elements may have used one too. Put on one zero, their energies agreed within 0.13 meV per atom in nine of ten, but about one magnetic run in fifty ended in another state."}, "notes": ["The moments are spins alone, and a site's is that within a sphere whose radius is about 0.4 of its atom's shortest bond.", "A label such as O1 counts that element's sites, in the structure's order.", "In our tests on oxides of divalent Mn or Ni, the gap in r²SCAN with a U was mostly too narrow, by up to 1.8 eV."], "caution": "Some of these results are doubtful; see the notes after them.", "values": {"magnetic_order": "antiferromagnetic", "kind_of_order_is_decided_in_this_method": true, "net_moment_μB_per_formula_unit": 0.0, "site_moments_μB": {"Mn": [4.25, -4.25], "O1": [0.03, -0.03]}, "list_of_orders": [{"order": "the ground state's order (spins opposed in none of the Mn–Mn pairs at 3.37 Å, all at 5.32 Å, half at 5.42 Å, all at 6.40 Å and all at 6.57 Å)", "energy_meV_per_magnetic_atom": -2.0}, {"order": "spins opposed in none of the Mn–Mn pairs at 3.37 Å, all at 5.32 Å, half at 5.42 Å, none at 6.40 Å and all at 6.57 Å", "energy_meV_per_magnetic_atom": -2.0}, {"order": "spins opposed in none of the Mn–Mn pairs at 3.37 Å, none at 5.32 Å, all at 5.42 Å, all at 6.40 Å and all at 6.57 Å", "energy_meV_per_magnetic_atom": -1.2}, {"order": "spins opposed in none of the Mn–Mn pairs at 3.37 Å, none at 5.32 Å, all at 5.42 Å, none at 6.40 Å and all at 6.57 Å", "energy_meV_per_magnetic_atom": -1.2}, {"order": "spins opposed in all of the Mn–Mn pairs at 3.37 Å, none at 5.32 Å, all at 5.42 Å, all at 6.40 Å and none at 6.57 Å", "energy_meV_per_magnetic_atom": -0.4}, {"order": "parallel spins", "energy_meV_per_magnetic_atom": 0}]}, "structure": {"cell": {"a": 5.319, "b": 6.569, "c": 9.407, "alpha": 109.88, "beta": 95.32, "gamma": 106.5}, "sites": [["Na", "2i", 0.1275, 0.2827, 0.0367], ["Na", "2i", 0.349, 0.645, 0.7316], ["Mn", "2i", 0.0865, 0.0975, 0.3611], ["P", "2i", 0.2552, 0.6627, 0.3899], ["P", "2i", 0.4288, 0.8267, 0.1318], ["O", "2i", 0.0616, 0.7998, 0.4187], ["O", "2i", 0.1005, 0.406, 0.3303], ["O", "2i", 0.2644, 0.9878, 0.164], ["O", "2i", 0.2718, 0.0458, 0.8261], ["O", "2i", 0.3254, 0.6412, 0.9713], ["O", "2i", 0.3773, 0.6822, 0.2434], ["O", "2i", 0.4852, 0.744, 0.524]], "relaxed_in": "r²SCAN+U (U = 1.7 eV on Mn)", "starting_structure": "a calculated one from the Materials Project"}, "ground_state": {"method": "r²SCAN+U", "program": "dft", "energy_above_hull_meV_per_atom": 3}, "notes_on_the_results": {"notes": ["By their coarse meshes of k-points, the list's energies can be several meV off.", "Spins are parallel out to 3.37 Å, and opposed in all of the Mn–Mn pairs at 5.32 Å and in half at 5.42 Å. The spins form alternating (111) layers, 2.8 Å apart.", "This is the lowest state found from 16 collinear starts. The list's distances and energies, per Mn, are from rougher runs with fewer k-points, on the structure relaxed from parallel spins. With the full k-points, and relaxed only where that promised a gain, this state lies 2.0 meV per Mn below parallel spins. Relaxing this order promised next to no gain, so its structure is the one to which the parallel start relaxed. The list leaves out further states, from −1.1 up."]}}